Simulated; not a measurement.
{"material": "amorphous B₀.₈Hf₀.₂O₁.₆ on 4H-SiC", "family": "amorphous insulators on GaN and silicon carbide", "design": {"channel": "4H-SiC", "host": "B", "guest": "Hf", "share": 0.2, "nitrogen": 0}, "what": "one cell of amorphous B₀.₈Hf₀.₂O₁.₆", "formula": "Hf9B36O72", "method": "Quenched from the melt with the learned potential PET-MAD, which also gave the vibrations, and relaxed with its cell in r²SCAN (our DFT code). The gap with vibrations is from one snapshot, so its difference from the gap at rest is noisy. A gap is at Γ. It passes over one filled level for every 20 anions, and up to as many empty ones that are spread over fewer than ten atoms. The optical permittivity is from r²SCAN in VASP.", "check_against_measurements": {"summary": "Barriers for holes were compared with 18 photoemission values from three groups, mostly of simple oxides on GaN. A change of insulator within one group's values was 0.63 eV off, against 1.03 eV for predicting no change, but among the metal oxides alone it was hardly better than predicting no change. Barriers for electrons failed the same check (1.6 eV off, no better than no change), and oxynitrides, the interface's own dipole and the other properties are unchecked.", "properties": {"barrier for holes": {"bar": "missed, with an error in a change of 0.63 eV, where 0.5 was allowed and predicting no change gives 1.03", "least_change_taken_as_resolved": "0.65 eV"}}, "failed": {"barrier for electrons": "an error in a change of 1.63 eV, against a bar of 0.50 and 1.60 for predicting no change"}}, "known_limit": "Against 12 measured cases on GaN and SiC, ten of this method's conduction edges were within about 0.8 eV, as often high as low. MgO's was about 3 eV too low, and that of an oxide of Al and Ti 1.5 eV too high. So a change in the barrier for electrons between insulators was no better than predicting none.", "caveats": ["By our own rule, a cell is partly crystallised if its cations' strongest Bragg peak is over half a perfect crystal's. Glassy ones have 0.15 to 0.4 of it, and some lie between.", "The hybrid's gaps of these glasses can miss those of real films by about 2 eV either way. Silica's is 9.9 eV against a measured 8.9 (Afanas'ev and Stesmans, 2000), and MgO's barriers on GaN are 2.3 eV for holes and 0.1 for electrons, against a measured 1.2 and 2.8 (Supardan and colleagues, 2019)."], "quench_ps": 14.1, "partly_crystallised": false, "density_g_cm3": 2.98, "optical_permittivity_zz": 2.316, "gap_ev": {"r2scan": 5.8, "hse06": 6.955, "dielectric_dependent_pbe0": 9.306, "dielectric_dependent_pbe0_with_vibrations": 8.934}, "cations": {"B": {"anions_around": 3.0, "median_bond_angstrom": 1.364}, "Hf": {"anions_around": 5.889, "median_bond_angstrom": 2.097}}, "largest_force_left_ev_angstrom": 0.026, "structure_from_learned_potential": {"lattice_angstrom": [[12.109, 0.0, 0.0], [0.0, 12.109, 0.0], [0.0, 0.0, 12.109]], "sites_fractional": [["O", 0.8453, 0.826, 0.7859], ["O", 0.4687, 0.0916, 0.7037], ["O", 0.7288, 0.8796, 0.5408], ["O", 0.0192, 0.4049, 0.6796], ["B", 0.0889, 0.1526, 0.854], ["B", 0.7387, 0.1839, 0.7317], ["B", 0.2971, 0.1221, 0.5347], ["B", 0.2488, 0.2007, 0.2068], ["O", 0.2615, 0.5572, 0.468], ["O", 0.8613, 0.5573, 0.4625], ["O", 0.4632, 0.2348, 0.4021], ["B", 0.5296, 0.1411, 0.7834], ["Hf", 0.9693, 0.9091, 0.8588], ["O", 0.0653, 0.516, 0.4422], ["B", 0.8388, 0.3222, 0.0636], ["B", 0.8289, 0.1782, 0.909], ["B", 0.8257, 0.7357, 0.7237], ["O", 0.8151, 0.7172, 0.3758], ["O", 0.7209, 0.6908, 0.7173], ["B", 0.8758, 0.2454, 0.2638], ["O", 0.2215, 0.1155, 0.618], ["B", 0.167, 0.5622, 0.4116], ["O", 0.5384, 0.9944, 0.1864], ["B", 0.7829, 0.7185, 0.1169], ["O", 0.6731, 0.617, 0.475], ["O", 0.1919, 0.852, 0.5111], ["B", 0.5235, 0.3119, 0.4556], ["Hf", 0.5191, 0.5771, 0.4486], ["O", 0.1501, 0.6284, 0.3201], ["O", 0.8815, 0.9515, 0.327], ["O", 0.3896, 0.648, 0.1473], ["O", 0.3888, 0.8249, 0.5028], ["O", 0.7659, 0.6174, 0.0874], ["B", 0.2902, 0.3808, 0.7798], ["O", 0.9722, 0.8542, 0.0079], ["O", 0.8003, 0.8149, 0.144], ["O", 0.8312, 0.1774, 0.796], ["O", 0.0135, 0.7456, 0.4552], ["O", 0.3068, 0.8191, 0.3235], ["B", 0.8615, 0.3287, 0.4368], ["B", 0.5053, 0.9019, 0.2407], ["B", 0.1383, 0.1824, 0.6542], ["O", 0.4806, 0.9044, 0.3509], ["Hf", 0.1477, 0.8023, 0.3508], ["O", 0.107, 0.9478, 0.2891], ["O", 0.5865, 0.2746, 0.5444], ["O", 0.6408, 0.1576, 0.7785], ["O", 0.6798, 0.088, 0.095], ["B", 0.6318, 0.9017, 0.593], ["O", 0.0139, 0.7602, 0.2403], ["B", 0.3552, 0.2274, 0.3725], ["B", 0.0039, 0.3238, 0.6034], ["Hf", 0.0771, 0.7875, 0.6304], ["O", 0.9025, 0.3331, 0.332], ["O", 0.8644, 0.2577, 0.1512], ["O", 0.8644, 0.1468, 0.313], ["O", 0.2255, 0.0946, 0.2396], ["O", 0.7529, 0.3049, 0.4517], ["B", 0.7763, 0.6311, 0.4407], ["B", 0.6977, 0.2659, 0.5429], ["O", 0.8269, 0.0793, 0.965], ["B", 0.203, 0.2164, 0.01], ["O", 0.2787, 0.1924, 0.4483], ["B", 0.2996, 0.5399, 0.8958], ["O", 0.8135, 0.4325, 0.0682], ["O", 0.5395, 0.6851, 0.7875], ["O", 0.5722, 0.9936, 0.5663], ["O", 0.4458, 0.5975, 0.5867], ["B", 0.4783, 0.0455, 0.6013], ["O", 0.1999, 0.2484, 0.1181], ["O", 0.8558, 0.0308, 0.1523], ["O", 0.3644, 0.5961, 0.8144], ["B", 0.64, 0.0402, 0.1924], ["B", 0.3913, 0.85, 0.3911], ["O", 0.9111, 0.6817, 0.6649], ["O", 0.4575, 0.6833, 0.9643], ["B", 0.6186, 0.7386, 0.7259], ["O", 0.2743, 0.7565, 0.6516], ["O", 0.4815, 0.662, 0.3163], ["O", 0.9245, 0.359, 0.5271], ["O", 0.0894, 0.0144, 0.1145], ["O", 0.9034, 0.5435, 0.2064], ["B", 0.8217, 0.0434, 0.2756], ["B", 0.3726, 0.2167, 0.8798], ["Hf", 0.2912, 0.5824, 0.6305], ["B", 0.787, 0.0695, 0.0711], ["B", 0.4555, 0.707, 0.2177], ["B", 0.8321, 0.5258, 0.1247], ["O", 0.4954, 0.8067, 0.181], ["O", 0.3058, 0.194, 0.9662], ["O", 0.9676, 0.9035, 0.5854], ["Hf", 0.9783, 0.5374, 0.5913], ["B", 0.3791, 0.6435, 0.0374], ["O", 0.1312, 0.2047, 0.7637], ["O", 0.3887, 0.0551, 0.533], ["B", 0.1438, 0.0239, 0.2099], ["O", 0.8303, 0.2783, 0.9601], ["O", 0.2577, 0.44, 0.8743], ["O", 0.4762, 0.1719, 0.8777], ["O", 0.7566, 0.2189, 0.6261], ["O", 0.5202, 0.419, 0.4261], ["B", 0.2912, 0.8139, 0.5573], ["Hf", 0.8698, 0.8612, 0.4638], ["O", 0.2903, 0.5855, 0.9972], ["O", 0.0297, 0.0594, 0.8459], ["O", 0.0632, 0.2311, 0.584], ["Hf", 0.9696, 0.6234, 0.3329], ["O", 0.7046, 0.0319, 0.283], ["O", 0.1073, 0.2036, 0.9543], ["B", 0.4557, 0.66, 0.8536], ["Hf", 0.9709, 0.902, 0.1615], ["O", 0.3459, 0.285, 0.7931], ["O", 0.1147, 0.6178, 0.6334], ["O", 0.2766, 0.4276, 0.6804], ["O", 0.0843, 0.8294, 0.7843], ["O", 0.5887, 0.834, 0.6748], ["O", 0.3226, 0.2582, 0.2694]]}, "structure_after_r2scan": {"lattice_angstrom": [[11.567, 0.472, -0.294], [0.472, 12.496, 0.16], [-0.294, 0.16, 12.165]], "sites_fractional": [["O", 0.8466, 0.7932, 0.7741], ["O", 0.4788, 0.1051, 0.6922], ["O", 0.7247, 0.8479, 0.5364], ["O", 0.0709, 0.4018, 0.6744], ["B", 0.0475, 0.1072, 0.8371], ["B", 0.7194, 0.2247, 0.7569], ["B", 0.3012, 0.126, 0.5168], ["B", 0.2111, 0.1949, 0.1801], ["O", 0.3165, 0.5672, 0.4665], ["O", 0.8971, 0.5589, 0.4492], ["O", 0.4304, 0.2638, 0.3715], ["B", 0.5148, 0.1543, 0.7833], ["Hf", 0.9626, 0.8795, 0.846], ["O", 0.1142, 0.5221, 0.4361], ["B", 0.8084, 0.3487, 0.1087], ["B", 0.8087, 0.2391, 0.941], ["B", 0.8391, 0.7086, 0.7078], ["O", 0.8217, 0.7141, 0.3646], ["O", 0.7354, 0.663, 0.6948], ["B", 0.8659, 0.2394, 0.2905], ["O", 0.2363, 0.1038, 0.6037], ["B", 0.2122, 0.5753, 0.4106], ["O", 0.5321, 0.9923, 0.1795], ["B", 0.7558, 0.7357, 0.1487], ["O", 0.691, 0.5902, 0.4403], ["O", 0.201, 0.8549, 0.5128], ["B", 0.5082, 0.3139, 0.4346], ["Hf", 0.5242, 0.5702, 0.4405], ["O", 0.1835, 0.6487, 0.3252], ["O", 0.8774, 0.9477, 0.3328], ["O", 0.3972, 0.6572, 0.1452], ["O", 0.4088, 0.8319, 0.5031], ["O", 0.7313, 0.6367, 0.1432], ["B", 0.2947, 0.3827, 0.7697], ["O", 0.9529, 0.8466, 0.0009], ["O", 0.7826, 0.8294, 0.147], ["O", 0.8071, 0.2493, 0.8284], ["O", 0.0278, 0.7462, 0.4515], ["O", 0.3135, 0.8384, 0.3247], ["B", 0.866, 0.3284, 0.4586], ["B", 0.5105, 0.902, 0.237], ["B", 0.1436, 0.1452, 0.6575], ["O", 0.4984, 0.9025, 0.3487], ["Hf", 0.152, 0.8183, 0.3499], ["O", 0.0985, 0.9558, 0.2732], ["O", 0.5729, 0.258, 0.5198], ["O", 0.6204, 0.1941, 0.7997], ["O", 0.6556, 0.1147, 0.1102], ["B", 0.6343, 0.8809, 0.5969], ["O", 0.0202, 0.7691, 0.2358], ["B", 0.3211, 0.2367, 0.3499], ["B", 0.0253, 0.323, 0.6151], ["Hf", 0.0961, 0.778, 0.6303], ["O", 0.9102, 0.316, 0.3581], ["O", 0.8346, 0.2649, 0.1815], ["O", 0.8593, 0.1402, 0.3322], ["O", 0.216, 0.0881, 0.2101], ["O", 0.7534, 0.3091, 0.4694], ["B", 0.7945, 0.6221, 0.4217], ["B", 0.6867, 0.2688, 0.5482], ["O", 0.8065, 0.1413, 0.9908], ["B", 0.1533, 0.1959, 0.9845], ["O", 0.2587, 0.1926, 0.4307], ["B", 0.3285, 0.5313, 0.894], ["O", 0.7699, 0.45, 0.139], ["O", 0.5701, 0.6741, 0.801], ["O", 0.5855, 0.9829, 0.5821], ["O", 0.4971, 0.5959, 0.594], ["B", 0.4924, 0.0526, 0.5968], ["O", 0.1456, 0.2341, 0.089], ["O", 0.846, 0.0436, 0.161], ["O", 0.3945, 0.5877, 0.8181], ["B", 0.6249, 0.0507, 0.1978], ["B", 0.407, 0.8576, 0.3912], ["O", 0.9359, 0.6649, 0.6542], ["O", 0.4821, 0.6725, 0.9709], ["B", 0.6322, 0.7174, 0.7201], ["O", 0.304, 0.7541, 0.6491], ["O", 0.4849, 0.6751, 0.319], ["O", 0.9327, 0.3678, 0.545], ["O", 0.0834, 0.9954, 0.0891], ["O", 0.918, 0.5583, 0.205], ["B", 0.8154, 0.0457, 0.2867], ["B", 0.3283, 0.2039, 0.8656], ["Hf", 0.3386, 0.5849, 0.637], ["B", 0.7695, 0.1058, 0.088], ["B", 0.4614, 0.7156, 0.2166], ["B", 0.8118, 0.5439, 0.1629], ["O", 0.4996, 0.8106, 0.1784], ["O", 0.2631, 0.1752, 0.9488], ["O", 0.9655, 0.8867, 0.5896], ["Hf", 0.0188, 0.5321, 0.5813], ["B", 0.4003, 0.6359, 0.0384], ["O", 0.1298, 0.1044, 0.759], ["O", 0.4092, 0.073, 0.5132], ["B", 0.1365, 0.0165, 0.1854], ["O", 0.8096, 0.3324, 0.9986], ["O", 0.2784, 0.4427, 0.8649], ["O", 0.4413, 0.1649, 0.8679], ["O", 0.7383, 0.2386, 0.6478], ["O", 0.5221, 0.4186, 0.4141], ["B", 0.3109, 0.8163, 0.5567], ["Hf", 0.8686, 0.8495, 0.4601], ["O", 0.322, 0.5679, 0.997], ["O", 0.9657, 0.0363, 0.8319], ["O", 0.0618, 0.2196, 0.6084], ["Hf", 0.9974, 0.6316, 0.3264], ["O", 0.6928, 0.0403, 0.2914], ["O", 0.0554, 0.1772, 0.923], ["B", 0.4846, 0.6494, 0.8623], ["Hf", 0.957, 0.9033, 0.1485], ["O", 0.2875, 0.2751, 0.7807], ["O", 0.1534, 0.6138, 0.6271], ["O", 0.3241, 0.4321, 0.6772], ["O", 0.1001, 0.8109, 0.7861], ["O", 0.5922, 0.8152, 0.6765], ["O", 0.2705, 0.2599, 0.2466]]}, "run_times": ["r²SCAN and HSE06 on the channel's crystal in our DFT code (8 atoms): 8 s on 16 vCPUs (Intel Xeon).", "melt, quench and vibrations of the glass with PET-MAD, 6 runs (117 atoms): 2,475 to 3,810 s each on 4 vCPUs (AMD EPYC).", "r²SCAN relaxation of the glass in our DFT code, 6 runs (117 atoms): 193 to 796 s each on 16 vCPUs (AMD EPYC).", "levels of the glass in our DFT code, once with HSE06 and twice with dielectric-dependent PBE0, 6 runs (117 atoms): 282 to 565 s each on 16 vCPUs (AMD EPYC, Intel Xeon).", "melt and quench of the insulator on the channel with PET-MAD, 10 runs (297 atoms): 1,082 to 5,995 s each on 16 vCPUs (AMD EPYC).", "r²SCAN relaxation of the stack in our DFT code, 10 runs (393 atoms): 210 to 457 s each on 16 vCPUs (AMD EPYC, Intel Xeon)."]}